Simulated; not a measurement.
{"formula": "C10H9NO6Zn", "space_group": "P-1", "property": "relaxed structure and formation energy", "method": {"name": "r²SCAN+rVV10", "program": "dft", "known_error": "On molecular and organic crystals with hydrogen in our tests, none with a Hubbard U, it put 14 formation energies 0.1 eV per atom below their measured enthalpies, and made volumes 5% too small, on average. Its competing phases and elements may have used one too. Put on one zero, their energies agreed within 0.13 meV per atom in nine of ten, but about one magnetic run in fifty ended in another state."}, "notes": ["The hull is built from a list of measured and predicted phases of these elements, in the same method. Most of those were relaxed by a learned potential and then loosely by DFT, which in a few left the potential's cell as it was.", "The formation energy leaves out zero-point energy, which matters with so much hydrogen, and in our tests those of compounds rich in N–H bonds lay 0.06 to 0.19 eV per atom below their measured enthalpies.", "An organic compound can lie far above the hull and still keep, since its bonds change only over high barriers.", "The groups are judged by their atoms' distances, and leave out bonds to metals.", "A label such as H1 counts that element's sites, in the structure's order.", "The formation energy is relative to N₂ molecules, H₂ molecules, hcp Zn, graphite and O₂ molecules.", "Our list of phases has no other structure of this formula, so none was compared.", "The gap in r²SCAN+rVV10 is typically 20 to 30% too narrow, by our tests."], "structure": {"cell": {"a": 7.648, "b": 8.916, "c": 8.891, "alpha": 115.15, "beta": 102.21, "gamma": 100.67}, "sites": [["N", "2i", 0.2437, 0.1709, 0.0915], ["H", "2i", 0.0802, 0.9418, 0.6833], ["H", "2i", 0.126, 0.1779, 0.1293], ["H", "2i", 0.127, 0.2119, 0.8806], ["H", "2i", 0.1798, 0.4804, 0.3444], ["H", "2i", 0.2296, 0.0411, 0.018], ["H", "2i", 0.2741, 0.4034, 0.0764], ["H", "2i", 0.3577, 0.4431, 0.7926], ["H", "2i", 0.366, 0.2267, 0.2034], ["H", "2i", 0.3767, 0.2568, 0.9454], ["Zn", "2i", 0.4012, 0.8927, 0.2557], ["C", "2i", 0.0303, 0.8186, 0.5633], ["C", "2i", 0.0861, 0.5589, 0.37], ["C", "2i", 0.0953, 0.4976, 0.7464], ["C", "2i", 0.1506, 0.7191, 0.5231], ["C", "2i", 0.1541, 0.2409, 0.5483], ["C", "2i", 0.1684, 0.6687, 0.9117], ["C", "2i", 0.215, 0.3974, 0.705], ["C", "2i", 0.2563, 0.2668, 0.9911], ["C", "2i", 0.2858, 0.1393, 0.5004], ["C", "2i", 0.3462, 0.782, 0.647], ["O", "2i", 0.1089, 0.7922, 0.9202], ["O", "2i", 0.2268, 0.0062, 0.3485], ["O", "2i", 0.2945, 0.6769, 0.0378], ["O", "2i", 0.409, 0.9451, 0.7626], ["O", "2i", 0.4359, 0.6771, 0.635], ["O", "2i", 0.4479, 0.1916, 0.6091]], "relaxed_in": "r²SCAN+rVV10", "before_relaxation": {"source": "a measured one from the Crystallography Open Database", "space_group": "P-1", "cell": {"a": 7.791, "b": 8.989, "c": 9.16, "alpha": 116.45, "beta": 104.49, "gamma": 98.09}, "sites": [["N", "2i", 0.2463, 0.1742, 0.0829], ["H", "2i", 0.0672, 0.927, 0.6654], ["H", "2i", 0.144, 0.176, 0.108], ["H", "2i", 0.1463, 0.2339, 0.8976], ["H", "2i", 0.1602, 0.4887, 0.35], ["H", "2i", 0.237, 0.073, 0.013], ["H", "2i", 0.269, 0.3975, 0.0782], ["H", "2i", 0.3408, 0.438, 0.7777], ["H", "2i", 0.349, 0.218, 0.179], ["H", "2i", 0.3626, 0.2747, 0.9615], ["Zn", "2i", 0.406, 0.8946, 0.2521], ["C", "2i", 0.0247, 0.819, 0.5643], ["C", "2i", 0.0817, 0.5581, 0.3739], ["C", "2i", 0.0998, 0.5006, 0.7417], ["C", "2i", 0.146, 0.7197, 0.5247], ["C", "2i", 0.1595, 0.2416, 0.5458], ["C", "2i", 0.171, 0.6724, 0.9075], ["C", "2i", 0.2197, 0.3995, 0.7008], ["C", "2i", 0.257, 0.2792, 0.9976], ["C", "2i", 0.2912, 0.1398, 0.4973], ["C", "2i", 0.3426, 0.7858, 0.6468], ["O", "2i", 0.1057, 0.7941, 0.9187], ["O", "2i", 0.2336, 0.0101, 0.3445], ["O", "2i", 0.3015, 0.6813, 0.0313], ["O", "2i", 0.4025, 0.9505, 0.7581], ["O", "2i", 0.4353, 0.6831, 0.636], ["O", "2i", 0.4519, 0.1898, 0.6064]]}}, "values": {"formation_energy_eV_per_atom": -0.575, "energy_above_hull_meV_per_atom": 145, "cohesive_energy_eV_per_atom": 5.08, "band_gap_eV": 3.59, "gap_is_direct": false, "least_direct_gap_eV": 3.66, "density_g_per_cm3": 1.98, "volume_Å3_per_atom": 9.44, "magnetic_order": "none", "covalent_groups_of_non_metals_per_formula_unit": {"CH6N": 1, "C9H3O6": 1}, "dimensions_of_bonding": 2, "is_polar": false, "nearest_neighbours_Å": {"N–H": 1.03, "H–C": 1.08, "C–O": 1.24, "C–C": 1.39, "Zn–O": 1.92}, "neighbours": {"N": "3 H (2 at 1.03 and 1 at 1.06 Å) and 1 C at 1.48 Å", "H1, H3, H4, H6, H7 and H9": "1 C at 1.08 to 1.09 Å", "H2 and H5": "1 N at 1.03 Å, facing 1 O at 1.85 to 1.95 Å (N–H···O 145 to 154°)", "H8": "1 N at 1.06 Å, facing 1 O at 1.63 Å (N–H···O 174°)", "Zn": "4 O at 1.92 to 1.96 Å [ZnO₄ tetrahedron, angles 97 to 119°]", "C1, C2 and C7": "1 H at 1.08 Å and 2 C at 1.39 Å (C–C–C 120°)", "C3, C4 and C5": "3 C at 1.39 to 1.49 Å", "C6, C9 and C10": "2 O at 1.24 to 1.29 Å (124° apart) and 1 C at 1.49 Å", "C8": "3 H at 1.09 Å and 1 N at 1.48 Å", "O1 and O5": "1 C at 1.24 to 1.25 Å", "O2, O3, O4 and O6": "1 C at 1.26 to 1.29 Å and 1 Zn at 1.92 to 1.96 Å (C–O–Zn 119 to 138°)"}, "shortest_distances_of_other_pairs_Å": {"Zn–Zn": 3.73}, "lowest_mixture_of_other_formulas": [{"formula": "C", "share_of_atoms": 0.333}, {"formula": "(NH4)4(CO3)(HCO3)2·H2O", "space_group": "Fmm2", "share_of_atoms": 0.294, "formation_energy_eV_per_atom": -0.915, "structure_is_from": "the Materials Project"}, {"formula": "Zn7(CO3)2(OH)10", "space_group": "C2/c", "share_of_atoms": 0.185, "formation_energy_eV_per_atom": -1.403, "structure_is_from": "the Materials Project"}, {"formula": "H2O", "space_group": "R-3", "share_of_atoms": 0.143, "formation_energy_eV_per_atom": -1.067, "structure_is_from": "the Materials Project"}, {"formula": "(NH4)2CO3·H2O", "space_group": "Pnma", "share_of_atoms": 0.045, "formation_energy_eV_per_atom": -0.855, "structure_is_from": "OQMD"}], "energy_above_that_mixture_meV_per_atom": 145}, "measured": ["Measured at 100 K: a = 7.791 Å, b = 8.989 Å, c = 9.160 Å, α = 116.45°, β = 104.49° and γ = 98.09° (Ordonez et al., Crystal Growth & Design, 2014; COD 4512013). The relaxed volume is 4.2% smaller. In the measured cell, the relaxed fractional coordinates put every atom but H within 0.11 Å of its measured place, and every H within 0.31 Å. A measured place of H is often rough, above all where it was found with X-rays, which hardly see H and put it too near the atom that it is bonded to."], "notes_on_the_results": {"notes": ["DFT reaches this structure both by itself and after a learned potential has taken the relaxation's first steps. No distortion of lower symmetry was looked for, except any that an order of spins or orbitals brings, so the crystal may be unstable against one.", "The strongest bonds, judged by their lengths, form layers and separate CH₃NH₃ groups, and the shortest contact between those is H–O at 1.63 Å. Between atoms other than H it is N–O at 2.68 Å.", "No moments survive from a start with parallel spins.", "The band gap is indirect, from the zone-boundary point k = (0, 0.5, 0) to the zone-boundary point k = (0, 0, 0.5). The least direct gap lies at a point near k = (−0.01, 0.32, 0.16). Here k is in the reciprocal axes of the conventional cell."]}, "run_times": {"relaxation_and_ground_state": ["The learned potential PET-MAD, first guess at the structure, which DFT may not use (54 atoms): 30 s on 4 vCPUs (Intel Xeon).", "r²SCAN+rVV10 single point, 2 runs (54 atoms, 3×3×3 k-mesh, spin-polarised): 18 to 26 s each on 16 vCPUs (AMD EPYC).", "r²SCAN+rVV10 relaxation, 4 runs (54 atoms): from 12 s (3×3×3 k-mesh, 2 steps) to 49 s (3×3×3 k-mesh, 15 steps) on 16 vCPUs (AMD EPYC), summing to 2.0 min.", "r²SCAN+rVV10 single point with band energies, 3 runs (54 atoms, 3×3×3 k-mesh): from 10 s (bands at 15 k-points) to 27 s (bands at 88 k-points) on 16 vCPUs (AMD EPYC), summing to 59 s.", "Together these used 62 vCPU-minutes."]}}